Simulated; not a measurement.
{"material": "amorphous Zr₀.₆Nb₀.₄O₂.₂ on GaN", "family": "amorphous insulators on GaN and silicon carbide", "design": {"channel": "GaN", "host": "Zr", "guest": "Nb", "share": 0.4, "nitrogen": 0}, "what": "one periodic stack of amorphous Zr₀.₆Nb₀.₄O₂.₂ and GaN(0001), with two interfaces", "formula": "Ga120Nb14Zr21H18N120O86", "method": "Quenched from the melt with the learned potential PET-MAD, and partly relaxed in r²SCAN with the channel's inner planes held. The barriers use this stack's line-up, HSE06 edges for the channel, and dielectric-dependent PBE0 edges for the vibrating glass. The channel is two mirrored halves, whose backs are capped with hydrogen and face each other across a gap.", "check_against_measurements": {"summary": "Barriers for holes were compared with 18 photoemission values from three groups, mostly of simple oxides on GaN. A change of insulator within one group's values was 0.63 eV off, against 1.03 eV for predicting no change, but among the metal oxides alone it was hardly better than predicting no change. Barriers for electrons failed the same check (1.6 eV off, no better than no change), and oxynitrides, the interface's own dipole and the other properties are unchecked.", "properties": {"barrier for holes": {"bar": "missed, with an error in a change of 0.63 eV, where 0.5 was allowed and predicting no change gives 1.03", "least_change_taken_as_resolved": "0.65 eV"}}, "failed": {"barrier for electrons": "an error in a change of 1.63 eV, against a bar of 0.50 and 1.60 for predicting no change"}}, "known_limit": "Against 12 measured cases on GaN and SiC, ten of this method's conduction edges were within about 0.8 eV, as often high as low. MgO's was about 3 eV too low, and that of an oxide of Al and Ti 1.5 eV too high. So a change in the barrier for electrons between insulators was no better than predicting none.", "caveats": ["By our own rule, a cell is partly crystallised if its cations' strongest Bragg peak is over half a perfect crystal's. Glassy ones have 0.15 to 0.4 of it, and some lie between.", "The hybrid's gaps of these glasses can miss those of real films by about 2 eV either way. Silica's is 9.9 eV against a measured 8.9 (Afanas'ev and Stesmans, 2000), and MgO's barriers on GaN are 2.3 eV for holes and 0.1 for electrons, against a measured 1.2 and 2.8 (Supardan and colleagues, 2019)."], "against_photoemission": "This very pair wasn't compared. In the check's ZrO₂ on GaN, the insulator's conduction edge over the channel's valence edge is 0.32 eV below one group's measured value, and the barrier for holes is 0.75 eV above one group's measured value. This design may miss by another amount.", "quench_ps": 13.8, "partly_crystallised": false, "strongest_bragg_peak_of_the_cations": 0.32, "barriers_ev": {"electrons": 1.112, "holes": 0.985}, "r2scan_gap_at_one_k_point_ev": 2.36, "largest_force_left_ev_angstrom": 0.082, "structure_from_learned_potential": {"lattice_angstrom": [[9.567, 5.524, 0.0], [-9.567, 5.524, 0.0], [0.0, 0.0, 47.099]], "sites_fractional": [["Ga", 0.0013, 0.5003, 0.5945], ["Ga", 0.1652, 0.8334, 0.5991], ["Ga", 0.0006, 0.9992, 0.5962], ["Ga", 0.1711, 0.3351, 0.5926], ["Ga", 0.3338, 0.6734, 0.5971], ["Ga", 0.338, 0.1654, 0.5971], ["Ga", 0.5042, 0.5028, 0.5937], ["Ga", 0.6707, 0.8335, 0.594], ["Ga", 0.5081, 0.0023, 0.5979], ["Ga", 0.6649, 0.3306, 0.5971], ["Ga", 0.8338, 0.6682, 0.5958], ["Ga", 0.8374, 0.1712, 0.5923], ["N", 0.1659, 0.6699, 0.5825], ["N", 0.3361, 0.9971, 0.5845], ["N", 0.1702, 0.1642, 0.5824], ["N", 0.3373, 0.5076, 0.5821], ["N", 0.5034, 0.8358, 0.5826], ["N", 0.5009, 0.3325, 0.5821], ["N", 0.6699, 0.6678, 0.5809], ["N", 0.8372, 0.0018, 0.5813], ["N", 0.6677, 0.1688, 0.5816], ["N", 0.8313, 0.4986, 0.5826], ["N", 0.0019, 0.8332, 0.5826], ["N", 0.0054, 0.3371, 0.5803], ["Ga", 0.1668, 0.6678, 0.5411], ["Ga", 0.3335, 0.9989, 0.542], ["Ga", 0.1672, 0.1654, 0.5408], ["Ga", 0.3343, 0.5022, 0.5405], ["Ga", 0.5001, 0.8339, 0.5411], ["Ga", 0.5002, 0.3326, 0.5407], ["Ga", 0.6676, 0.6669, 0.54], ["Ga", 0.8343, 0.9998, 0.5402], ["Ga", 0.6658, 0.1669, 0.5405], ["Ga", 0.8324, 0.4994, 0.541], ["Ga", 0.0008, 0.833, 0.5411], ["Ga", 0.0007, 0.3343, 0.5395], ["N", 0.0, 0.5, 0.527], ["N", 0.1667, 0.8333, 0.527], ["N", 0.0, 0.0, 0.527], ["N", 0.1667, 0.3333, 0.527], ["N", 0.3333, 0.6667, 0.527], ["N", 0.3333, 0.1667, 0.527], ["N", 0.5, 0.5, 0.527], ["N", 0.6667, 0.8333, 0.527], ["N", 0.5, 0.0, 0.527], ["N", 0.6667, 0.3333, 0.527], ["N", 0.8333, 0.6667, 0.527], ["N", 0.8333, 0.1667, 0.527], ["Ga", 0.0, 0.5, 0.4854], ["Ga", 0.1667, 0.8333, 0.4854], ["Ga", 0.0, 0.0, 0.4854], ["Ga", 0.1667, 0.3333, 0.4854], ["Ga", 0.3333, 0.6667, 0.4854], ["Ga", 0.3333, 0.1667, 0.4854], ["Ga", 0.5, 0.5, 0.4854], ["Ga", 0.6667, 0.8333, 0.4854], ["Ga", 0.5, 0.0, 0.4854], ["Ga", 0.6667, 0.3333, 0.4854], ["Ga", 0.8333, 0.6667, 0.4854], ["Ga", 0.8333, 0.1667, 0.4854], ["N", 0.1667, 0.6667, 0.4718], ["N", 0.3333, 1.0, 0.4718], ["N", 0.1667, 0.1667, 0.4718], ["N", 0.3333, 0.5, 0.4718], ["N", 0.5, 0.8333, 0.4718], ["N", 0.5, 0.3333, 0.4718], ["N", 0.6667, 0.6667, 0.4718], ["N", 0.8333, 1.0, 0.4718], ["N", 0.6667, 0.1667, 0.4718], ["N", 0.8333, 0.5, 0.4718], ["N", 0.0, 0.8333, 0.4718], ["N", 1.0, 0.3333, 0.4718], ["Ga", 0.1667, 0.6667, 0.4303], ["Ga", 0.3333, 1.0, 0.4303], ["Ga", 0.1667, 0.1667, 0.4303], ["Ga", 0.3333, 0.5, 0.4303], ["Ga", 0.5, 0.8333, 0.4303], ["Ga", 0.5, 0.3333, 0.4303], ["Ga", 0.6667, 0.6667, 0.4303], ["Ga", 0.8333, 1.0, 0.4303], ["Ga", 0.6667, 0.1667, 0.4303], ["Ga", 0.8333, 0.5, 0.4303], ["Ga", 0.0, 0.8333, 0.4303], ["Ga", 1.0, 0.3333, 0.4303], ["N", 0.0, 0.5, 0.4167], ["N", 0.1667, 0.8333, 0.4167], ["N", 0.0, 0.0, 0.4167], ["N", 0.1667, 0.3333, 0.4167], ["N", 0.3333, 0.6667, 0.4167], ["N", 0.3333, 0.1667, 0.4167], ["N", 0.5, 0.5, 0.4167], ["N", 0.6667, 0.8333, 0.4167], ["N", 0.5, 0.0, 0.4167], ["N", 0.6667, 0.3333, 0.4167], ["N", 0.8333, 0.6667, 0.4167], ["N", 0.8333, 0.1667, 0.4167], ["Ga", 0.0, 0.5, 0.3751], ["Ga", 0.1667, 0.8333, 0.3751], ["Ga", 0.0, 0.0, 0.3751], ["Ga", 0.1667, 0.3333, 0.3751], ["Ga", 0.3333, 0.6667, 0.3751], ["Ga", 0.3333, 0.1667, 0.3751], ["Ga", 0.5, 0.5, 0.3751], ["Ga", 0.6667, 0.8333, 0.3751], ["Ga", 0.5, 0.0, 0.3751], ["Ga", 0.6667, 0.3333, 0.3751], ["Ga", 0.8333, 0.6667, 0.3751], ["Ga", 0.8333, 0.1667, 0.3751], ["N", 0.1667, 0.6667, 0.3616], ["N", 0.3333, 1.0, 0.3616], ["N", 0.1667, 0.1667, 0.3616], ["N", 0.3333, 0.5, 0.3616], ["N", 0.5, 0.8333, 0.3616], ["N", 0.5, 0.3333, 0.3616], ["N", 0.6667, 0.6667, 0.3616], ["N", 0.8333, 1.0, 0.3616], ["N", 0.6667, 0.1667, 0.3616], ["N", 0.8333, 0.5, 0.3616], ["N", 0.0, 0.8333, 0.3616], ["N", 1.0, 0.3333, 0.3616], ["H", 0.3333, 1.0, 0.3399], ["H", 0.1667, 0.1667, 0.3399], ["H", 0.3333, 0.5, 0.3399], ["H", 0.5, 0.8333, 0.3399], ["H", 0.6667, 0.6667, 0.3399], ["H", 0.6667, 0.1667, 0.3399], ["H", 0.8333, 0.5, 0.3399], ["H", 0.0, 0.8333, 0.3399], ["H", 1.0, 0.3333, 0.3399], ["Ga", 0.9949, 0.5032, 0.0029], ["Ga", 0.1605, 0.8311, 0.0023], ["Ga", 0.9966, 0.9988, 0.9987], ["Ga", 0.1656, 0.3331, 0.0004], ["Ga", 0.3282, 0.663, 0.0011], ["Ga", 0.3274, 0.1661, 0.0003], ["Ga", 0.4982, 0.5033, 0.999], ["Ga", 0.6663, 0.8391, 0.9994], ["Ga", 0.4995, 0.9999, 0.0017], ["Ga", 0.6645, 0.3364, 0.9991], ["Ga", 0.8281, 0.6656, 0.9983], ["Ga", 0.8333, 0.1719, 0.9982], ["N", 0.1648, 0.6676, 0.0151], ["N", 0.331, 0.0002, 0.0134], ["N", 0.1621, 0.1635, 0.0139], ["N", 0.3323, 0.4997, 0.0139], ["N", 0.4945, 0.8313, 0.0136], ["N", 0.4955, 0.3331, 0.0125], ["N", 0.6645, 0.6708, 0.0128], ["N", 0.8346, 0.0064, 0.0131], ["N", 0.665, 0.1686, 0.013], ["N", 0.8271, 0.5016, 0.0146], ["N", 0.9937, 0.8308, 0.0133], ["N", 0.9991, 0.336, 0.0132], ["Ga", 0.1669, 0.6668, 0.056], ["Ga", 0.3333, 0.0004, 0.0553], ["Ga", 0.1657, 0.1656, 0.055], ["Ga", 0.3337, 0.4997, 0.0551], ["Ga", 0.4996, 0.8327, 0.0552], ["Ga", 0.4997, 0.3336, 0.0545], ["Ga", 0.6667, 0.6674, 0.0544], ["Ga", 0.834, 0.0013, 0.0545], ["Ga", 0.6675, 0.1677, 0.0548], ["Ga", 0.832, 0.5007, 0.0554], ["Ga", 0.9981, 0.8327, 0.0549], ["Ga", 0.9997, 0.3329, 0.0549], ["N", 0.0, 0.5, 0.0687], ["N", 0.1667, 0.8333, 0.0687], ["N", 0.0, 0.0, 0.0687], ["N", 0.1667, 0.3333, 0.0687], ["N", 0.3333, 0.6667, 0.0687], ["N", 0.3333, 0.1667, 0.0687], ["N", 0.5, 0.5, 0.0687], ["N", 0.6667, 0.8333, 0.0687], ["N", 0.5, 0.0, 0.0687], ["N", 0.6667, 0.3333, 0.0687], ["N", 0.8333, 0.6667, 0.0687], ["N", 0.8333, 0.1667, 0.0687], ["Ga", 0.0, 0.5, 0.1103], ["Ga", 0.1667, 0.8333, 0.1103], ["Ga", 0.0, 0.0, 0.1103], ["Ga", 0.1667, 0.3333, 0.1103], ["Ga", 0.3333, 0.6667, 0.1103], ["Ga", 0.3333, 0.1667, 0.1103], ["Ga", 0.5, 0.5, 0.1103], ["Ga", 0.6667, 0.8333, 0.1103], ["Ga", 0.5, 0.0, 0.1103], ["Ga", 0.6667, 0.3333, 0.1103], ["Ga", 0.8333, 0.6667, 0.1103], ["Ga", 0.8333, 0.1667, 0.1103], ["N", 0.1667, 0.6667, 0.1239], ["N", 0.3333, 1.0, 0.1239], ["N", 0.1667, 0.1667, 0.1239], ["N", 0.3333, 0.5, 0.1239], ["N", 0.5, 0.8333, 0.1239], ["N", 0.5, 0.3333, 0.1239], ["N", 0.6667, 0.6667, 0.1239], ["N", 0.8333, 1.0, 0.1239], ["N", 0.6667, 0.1667, 0.1239], ["N", 0.8333, 0.5, 0.1239], ["N", 0.0, 0.8333, 0.1239], ["N", 1.0, 0.3333, 0.1239], ["Ga", 0.1667, 0.6667, 0.1654], ["Ga", 0.3333, 1.0, 0.1654], ["Ga", 0.1667, 0.1667, 0.1654], ["Ga", 0.3333, 0.5, 0.1654], ["Ga", 0.5, 0.8333, 0.1654], ["Ga", 0.5, 0.3333, 0.1654], ["Ga", 0.6667, 0.6667, 0.1654], ["Ga", 0.8333, 1.0, 0.1654], ["Ga", 0.6667, 0.1667, 0.1654], ["Ga", 0.8333, 0.5, 0.1654], ["Ga", 0.0, 0.8333, 0.1654], ["Ga", 1.0, 0.3333, 0.1654], ["N", 0.0, 0.5, 0.179], ["N", 0.1667, 0.8333, 0.179], ["N", 0.0, 0.0, 0.179], ["N", 0.1667, 0.3333, 0.179], ["N", 0.3333, 0.6667, 0.179], ["N", 0.3333, 0.1667, 0.179], ["N", 0.5, 0.5, 0.179], ["N", 0.6667, 0.8333, 0.179], ["N", 0.5, 0.0, 0.179], ["N", 0.6667, 0.3333, 0.179], ["N", 0.8333, 0.6667, 0.179], ["N", 0.8333, 0.1667, 0.179], ["Ga", 0.0, 0.5, 0.2206], ["Ga", 0.1667, 0.8333, 0.2206], ["Ga", 0.0, 0.0, 0.2206], ["Ga", 0.1667, 0.3333, 0.2206], ["Ga", 0.3333, 0.6667, 0.2206], ["Ga", 0.3333, 0.1667, 0.2206], ["Ga", 0.5, 0.5, 0.2206], ["Ga", 0.6667, 0.8333, 0.2206], ["Ga", 0.5, 0.0, 0.2206], ["Ga", 0.6667, 0.3333, 0.2206], ["Ga", 0.8333, 0.6667, 0.2206], ["Ga", 0.8333, 0.1667, 0.2206], ["N", 0.1667, 0.6667, 0.2342], ["N", 0.3333, 1.0, 0.2342], ["N", 0.1667, 0.1667, 0.2342], ["N", 0.3333, 0.5, 0.2342], ["N", 0.5, 0.8333, 0.2342], ["N", 0.5, 0.3333, 0.2342], ["N", 0.6667, 0.6667, 0.2342], ["N", 0.8333, 1.0, 0.2342], ["N", 0.6667, 0.1667, 0.2342], ["N", 0.8333, 0.5, 0.2342], ["N", 0.0, 0.8333, 0.2342], ["N", 1.0, 0.3333, 0.2342], ["H", 0.3333, 1.0, 0.2558], ["H", 0.1667, 0.1667, 0.2558], ["H", 0.3333, 0.5, 0.2558], ["H", 0.5, 0.8333, 0.2558], ["H", 0.6667, 0.6667, 0.2558], ["H", 0.6667, 0.1667, 0.2558], ["H", 0.8333, 0.5, 0.2558], ["H", 0.0, 0.8333, 0.2558], ["H", 1.0, 0.3333, 0.2558], ["Nb", 0.1551, 0.6479, 0.9408], ["Zr", 0.4734, 0.54, 0.8212], ["O", 0.5167, 0.0974, 0.8627], ["O", 0.8675, 0.352, 0.6811], ["Nb", 0.3316, 0.9892, 0.9426], ["Zr", 0.5099, 0.8884, 0.7116], ["O", 0.6205, 0.0108, 0.793], ["O", 0.4362, 0.5339, 0.6801], ["O", 0.6837, 0.6985, 0.91], ["Zr", 0.3471, 0.3438, 0.656], ["O", 0.2501, 0.9147, 0.8524], ["Zr", 0.2718, 0.2919, 0.931], ["O", 0.3058, 0.4546, 0.7909], ["O", 0.2788, 0.8139, 0.9185], ["O", 0.3214, 0.7182, 0.6342], ["O", 0.2924, 0.4606, 0.9094], ["O", 0.9554, 0.767, 0.8283], ["O", 0.2823, 0.63, 0.9622], ["Zr", 0.5584, 0.2715, 0.892], ["O", 0.2568, 0.6692, 0.8708], ["Nb", 0.1642, 0.2729, 0.7901], ["O", 0.6152, 0.8366, 0.7416], ["O", 0.9902, 0.9752, 0.9602], ["O", 0.1079, 0.1682, 0.7555], ["O", 0.9145, 0.1245, 0.6782], ["O", 0.9877, 0.4835, 0.6336], ["O", 0.0519, 0.5075, 0.9149], ["O", 0.0062, 0.6916, 0.6835], ["O", 0.4447, 0.2294, 0.7543], ["Zr", 0.3895, 0.8788, 0.8774], ["O", 0.1806, 0.3048, 0.6843], ["O", 0.15, 0.072, 0.8522], ["O", 0.8215, 0.658, 0.6353], ["O", 0.6111, 0.2625, 0.7077], ["Nb", 0.0103, 0.8768, 0.6661], ["O", 0.3274, 0.6998, 0.7086], ["O", 0.5481, 0.8869, 0.9032], ["O", 0.7018, 0.5288, 0.6831], ["O", 0.3074, 0.1353, 0.9595], ["Zr", 0.0176, 0.321, 0.6576], ["O", 0.8568, 0.1792, 0.6308], ["O", 0.6868, 0.3689, 0.9607], ["Zr", 0.8453, 0.6381, 0.718], ["O", 0.2946, 0.2264, 0.8066], ["O", 0.0466, 0.8331, 0.8989], ["Zr", 0.7233, 0.01, 0.6576], ["O", 0.4997, 0.7059, 0.7972], ["O", 0.8212, 0.2802, 0.8255], ["O", 0.6524, 0.5163, 0.7366], ["O", 0.5912, 0.6735, 0.8513], ["O", 0.162, 0.521, 0.6746], ["Nb", 0.2113, 0.4845, 0.8774], ["Nb", 0.4863, 0.1022, 0.7745], ["O", 0.9006, 0.9103, 0.8706], ["O", 0.6647, 0.8907, 0.9631], ["Nb", 0.4955, 0.357, 0.7247], ["O", 0.1791, 0.3168, 0.9626], ["O", 0.0218, 0.3578, 0.7819], ["O", 0.4738, 0.3048, 0.8573], ["O", 0.1444, 0.8337, 0.6394], ["Zr", 0.6389, 0.6687, 0.6633], ["O", 0.8852, 0.4829, 0.7282], ["O", 0.8248, 0.2049, 0.9591], ["Zr", 0.8315, 0.3728, 0.9348], ["O", 0.4133, 0.261, 0.6874], ["O", 0.3063, 0.4543, 0.8489], ["Zr", 0.8271, 0.4923, 0.656], ["O", 0.694, 0.203, 0.9114], ["O", 0.0369, 0.3211, 0.8739], ["O", 0.3674, 0.4195, 0.7289], ["O", 0.6647, 0.3277, 0.6375], ["O", 0.6863, 0.832, 0.633], ["O", 0.1114, 0.3888, 0.726], ["Zr", 0.0393, 0.1765, 0.7166], ["Nb", 0.867, 0.3636, 0.7906], ["O", 0.8203, 0.0021, 0.9108], ["Zr", 0.6729, 0.8431, 0.8751], ["Nb", 0.2716, 0.5029, 0.7062], ["Zr", 0.6828, 0.0232, 0.9342], ["O", 0.9871, 0.5359, 0.9643], ["O", 0.3264, 0.9998, 0.7935], ["Nb", 0.7896, 0.2906, 0.7197], ["O", 0.8987, 0.5476, 0.7938], ["O", 0.8582, 0.1693, 0.7285], ["Nb", 0.6532, 0.5516, 0.9333], ["O", 0.7235, 0.2646, 0.7623], ["O", 0.5046, 0.511, 0.9598], ["O", 0.6395, 0.0754, 0.6888], ["O", 0.6091, 0.8253, 0.6825], ["O", 0.5267, 0.8773, 0.8491], ["O", 0.4915, 0.0105, 0.9603], ["O", 0.366, 0.1815, 0.6364], ["Zr", 0.9589, 0.9411, 0.9203], ["O", 0.1691, 0.8268, 0.9622], ["O", 0.5106, 0.5052, 0.6329], ["Zr", 0.3612, 0.1316, 0.8334], ["Zr", 0.9952, 0.1325, 0.8603], ["O", 0.3671, 0.934, 0.6822], ["Nb", 0.8401, 0.6871, 0.7945], ["Zr", 0.648, 0.0871, 0.8343], ["O", 0.9947, 0.9743, 0.6353], ["Zr", 0.2207, 0.7313, 0.6665], ["O", 0.1147, 0.1326, 0.908], ["O", 0.3871, 0.0745, 0.9077], ["O", 0.8969, 0.7352, 0.7559], ["O", 0.4765, 0.3555, 0.9179], ["O", 0.7963, 0.8499, 0.7925], ["O", 0.18, 0.3323, 0.6317], ["Nb", 0.6408, 0.8568, 0.7803], ["O", 0.8341, 0.7918, 0.6863], ["O", 0.7855, 0.0448, 0.8546], ["O", 0.8001, 0.6569, 0.9589], ["O", 0.035, 0.1845, 0.8201], ["Nb", 0.0609, 0.8778, 0.86], ["O", 0.6555, 0.5613, 0.8019], ["O", 0.092, 0.0124, 0.6926], ["O", 0.7376, 0.4596, 0.9082], ["Zr", 0.4981, 0.1341, 0.6685], ["O", 0.4815, 0.9912, 0.7436], ["O", 0.5577, 0.0354, 0.6364], ["O", 0.5563, 0.1948, 0.8114]]}, "structure_after_r2scan": {"lattice_angstrom": [[9.567, 5.524, 0.0], [-9.567, 5.524, 0.0], [0.0, 0.0, 47.099]], "sites_fractional": [["Ga", 0.0015, 0.4978, 0.5949], ["Ga", 0.1648, 0.8307, 0.5991], ["Ga", 0.0001, 0.9961, 0.5966], ["Ga", 0.171, 0.3326, 0.593], ["Ga", 0.3338, 0.6709, 0.5973], ["Ga", 0.3377, 0.1629, 0.5971], ["Ga", 0.5037, 0.5001, 0.5942], ["Ga", 0.6701, 0.8304, 0.5946], ["Ga", 0.5082, 0.0005, 0.5983], ["Ga", 0.6648, 0.3287, 0.597], ["Ga", 0.8338, 0.6657, 0.5962], ["Ga", 0.8368, 0.1682, 0.5927], ["N", 0.1661, 0.6676, 0.5827], ["N", 0.3361, 0.9948, 0.5847], ["N", 0.1695, 0.1616, 0.5827], ["N", 0.3371, 0.505, 0.5823], ["N", 0.5035, 0.8339, 0.5829], ["N", 0.5006, 0.3305, 0.5821], ["N", 0.6697, 0.6653, 0.5813], ["N", 0.8366, 0.9987, 0.5816], ["N", 0.6678, 0.1666, 0.5818], ["N", 0.832, 0.497, 0.5828], ["N", 0.0016, 0.8307, 0.5827], ["N", 0.005, 0.3344, 0.5807], ["Ga", 0.1667, 0.6676, 0.5412], ["Ga", 0.3336, 0.9986, 0.542], ["Ga", 0.1671, 0.165, 0.5409], ["Ga", 0.3343, 0.5019, 0.5407], ["Ga", 0.5002, 0.8338, 0.5412], ["Ga", 0.5002, 0.3325, 0.5408], ["Ga", 0.6675, 0.6666, 0.5403], ["Ga", 0.8342, 0.9994, 0.5404], ["Ga", 0.6658, 0.1667, 0.5406], ["Ga", 0.8326, 0.4994, 0.5411], ["Ga", 0.0006, 0.8327, 0.5412], ["Ga", 0.0007, 0.3341, 0.5398], ["N", 0.0, 0.5, 0.527], ["N", 0.1667, 0.8333, 0.527], ["N", 0.0, 0.0, 0.527], ["N", 0.1667, 0.3333, 0.527], ["N", 0.3333, 0.6667, 0.527], ["N", 0.3333, 0.1667, 0.527], ["N", 0.5, 0.5, 0.527], ["N", 0.6667, 0.8333, 0.527], ["N", 0.5, 0.0, 0.527], ["N", 0.6667, 0.3333, 0.527], ["N", 0.8333, 0.6667, 0.527], ["N", 0.8333, 0.1667, 0.527], ["Ga", 0.0, 0.5, 0.4854], ["Ga", 0.1667, 0.8333, 0.4854], ["Ga", 0.0, 0.0, 0.4854], ["Ga", 0.1667, 0.3333, 0.4854], ["Ga", 0.3333, 0.6667, 0.4854], ["Ga", 0.3333, 0.1667, 0.4854], ["Ga", 0.5, 0.5, 0.4854], ["Ga", 0.6667, 0.8333, 0.4854], ["Ga", 0.5, 0.0, 0.4854], ["Ga", 0.6667, 0.3333, 0.4854], ["Ga", 0.8333, 0.6667, 0.4854], ["Ga", 0.8333, 0.1667, 0.4854], ["N", 0.1667, 0.6667, 0.4718], ["N", 0.3333, 1.0, 0.4718], ["N", 0.1667, 0.1667, 0.4718], ["N", 0.3333, 0.5, 0.4718], ["N", 0.5, 0.8333, 0.4718], ["N", 0.5, 0.3333, 0.4718], ["N", 0.6667, 0.6667, 0.4718], ["N", 0.8333, 1.0, 0.4718], ["N", 0.6667, 0.1667, 0.4718], ["N", 0.8333, 0.5, 0.4718], ["N", 0.0, 0.8333, 0.4718], ["N", 1.0, 0.3333, 0.4718], ["Ga", 0.1667, 0.6667, 0.4303], ["Ga", 0.3333, 1.0, 0.4303], ["Ga", 0.1667, 0.1667, 0.4303], ["Ga", 0.3333, 0.5, 0.4303], ["Ga", 0.5, 0.8333, 0.4303], ["Ga", 0.5, 0.3333, 0.4303], ["Ga", 0.6667, 0.6667, 0.4303], ["Ga", 0.8333, 1.0, 0.4303], ["Ga", 0.6667, 0.1667, 0.4303], ["Ga", 0.8333, 0.5, 0.4303], ["Ga", 0.0, 0.8333, 0.4303], ["Ga", 1.0, 0.3333, 0.4303], ["N", 0.0, 0.5, 0.4167], ["N", 0.1667, 0.8333, 0.4167], ["N", 0.0, 0.0, 0.4167], ["N", 0.1667, 0.3333, 0.4167], ["N", 0.3333, 0.6667, 0.4167], ["N", 0.3333, 0.1667, 0.4167], ["N", 0.5, 0.5, 0.4167], ["N", 0.6667, 0.8333, 0.4167], ["N", 0.5, 0.0, 0.4167], ["N", 0.6667, 0.3333, 0.4167], ["N", 0.8333, 0.6667, 0.4167], ["N", 0.8333, 0.1667, 0.4167], ["Ga", 0.0, 0.5, 0.3751], ["Ga", 0.1667, 0.8333, 0.3751], ["Ga", 0.0, 0.0, 0.3751], ["Ga", 0.1667, 0.3333, 0.3751], ["Ga", 0.3333, 0.6667, 0.3751], ["Ga", 0.3333, 0.1667, 0.3751], ["Ga", 0.5, 0.5, 0.3751], ["Ga", 0.6667, 0.8333, 0.3751], ["Ga", 0.5, 0.0, 0.3751], ["Ga", 0.6667, 0.3333, 0.3751], ["Ga", 0.8333, 0.6667, 0.3751], ["Ga", 0.8333, 0.1667, 0.3751], ["N", 0.1667, 0.6667, 0.3616], ["N", 0.3333, 1.0, 0.3616], ["N", 0.1667, 0.1667, 0.3616], ["N", 0.3333, 0.5, 0.3616], ["N", 0.5, 0.8333, 0.3616], ["N", 0.5, 0.3333, 0.3616], ["N", 0.6667, 0.6667, 0.3616], ["N", 0.8333, 1.0, 0.3616], ["N", 0.6667, 0.1667, 0.3616], ["N", 0.8333, 0.5, 0.3616], ["N", 0.0, 0.8333, 0.3616], ["N", 1.0, 0.3333, 0.3616], ["H", 0.3333, 1.0, 0.3399], ["H", 0.1667, 0.1667, 0.3399], ["H", 0.3333, 0.5, 0.3399], ["H", 0.5, 0.8333, 0.3399], ["H", 0.6667, 0.6667, 0.3399], ["H", 0.6667, 0.1667, 0.3399], ["H", 0.8333, 0.5, 0.3399], ["H", 0.0, 0.8333, 0.3399], ["H", 1.0, 0.3333, 0.3399], ["Ga", 0.9956, 0.5035, 0.0025], ["Ga", 0.1613, 0.8316, 0.002], ["Ga", 0.9967, 0.9988, 0.9986], ["Ga", 0.1661, 0.3315, 0.9998], ["Ga", 0.3279, 0.6629, 0.0006], ["Ga", 0.3273, 0.1655, 0.0006], ["Ga", 0.4998, 0.5043, 0.9995], ["Ga", 0.6669, 0.8399, 0.9991], ["Ga", 0.4998, 0.0007, 0.001], ["Ga", 0.6655, 0.3381, 0.9986], ["Ga", 0.8301, 0.6671, 0.9982], ["Ga", 0.8334, 0.1721, 0.9977], ["N", 0.1652, 0.6677, 0.0148], ["N", 0.3318, 0.9999, 0.0135], ["N", 0.1621, 0.1628, 0.0141], ["N", 0.3323, 0.4998, 0.0135], ["N", 0.4946, 0.8317, 0.0132], ["N", 0.4964, 0.3335, 0.0124], ["N", 0.6666, 0.6724, 0.0129], ["N", 0.8346, 0.0071, 0.0129], ["N", 0.6653, 0.1697, 0.0126], ["N", 0.8282, 0.5023, 0.0144], ["N", 0.9953, 0.8314, 0.0134], ["N", 0.0, 0.3362, 0.0127], ["Ga", 0.1669, 0.6669, 0.0558], ["Ga", 0.3333, 0.0002, 0.0552], ["Ga", 0.1655, 0.1656, 0.0551], ["Ga", 0.3334, 0.4997, 0.055], ["Ga", 0.4995, 0.8328, 0.0549], ["Ga", 0.4999, 0.3335, 0.0545], ["Ga", 0.6673, 0.6679, 0.0544], ["Ga", 0.8341, 0.0016, 0.0544], ["Ga", 0.6674, 0.1678, 0.0545], ["Ga", 0.8321, 0.5008, 0.0553], ["Ga", 0.9984, 0.8328, 0.0549], ["Ga", 0.9998, 0.3329, 0.0546], ["N", 0.0, 0.5, 0.0687], ["N", 0.1667, 0.8333, 0.0687], ["N", 0.0, 0.0, 0.0687], ["N", 0.1667, 0.3333, 0.0687], ["N", 0.3333, 0.6667, 0.0687], ["N", 0.3333, 0.1667, 0.0687], ["N", 0.5, 0.5, 0.0687], ["N", 0.6667, 0.8333, 0.0687], ["N", 0.5, 0.0, 0.0687], ["N", 0.6667, 0.3333, 0.0687], ["N", 0.8333, 0.6667, 0.0687], ["N", 0.8333, 0.1667, 0.0687], ["Ga", 0.0, 0.5, 0.1103], ["Ga", 0.1667, 0.8333, 0.1103], ["Ga", 0.0, 0.0, 0.1103], ["Ga", 0.1667, 0.3333, 0.1103], ["Ga", 0.3333, 0.6667, 0.1103], ["Ga", 0.3333, 0.1667, 0.1103], ["Ga", 0.5, 0.5, 0.1103], ["Ga", 0.6667, 0.8333, 0.1103], ["Ga", 0.5, 0.0, 0.1103], ["Ga", 0.6667, 0.3333, 0.1103], ["Ga", 0.8333, 0.6667, 0.1103], ["Ga", 0.8333, 0.1667, 0.1103], ["N", 0.1667, 0.6667, 0.1239], ["N", 0.3333, 1.0, 0.1239], ["N", 0.1667, 0.1667, 0.1239], ["N", 0.3333, 0.5, 0.1239], ["N", 0.5, 0.8333, 0.1239], ["N", 0.5, 0.3333, 0.1239], ["N", 0.6667, 0.6667, 0.1239], ["N", 0.8333, 1.0, 0.1239], ["N", 0.6667, 0.1667, 0.1239], ["N", 0.8333, 0.5, 0.1239], ["N", 0.0, 0.8333, 0.1239], ["N", 1.0, 0.3333, 0.1239], ["Ga", 0.1667, 0.6667, 0.1654], ["Ga", 0.3333, 1.0, 0.1654], ["Ga", 0.1667, 0.1667, 0.1654], ["Ga", 0.3333, 0.5, 0.1654], ["Ga", 0.5, 0.8333, 0.1654], ["Ga", 0.5, 0.3333, 0.1654], ["Ga", 0.6667, 0.6667, 0.1654], ["Ga", 0.8333, 1.0, 0.1654], ["Ga", 0.6667, 0.1667, 0.1654], ["Ga", 0.8333, 0.5, 0.1654], ["Ga", 0.0, 0.8333, 0.1654], ["Ga", 1.0, 0.3333, 0.1654], ["N", 0.0, 0.5, 0.179], ["N", 0.1667, 0.8333, 0.179], ["N", 0.0, 0.0, 0.179], ["N", 0.1667, 0.3333, 0.179], ["N", 0.3333, 0.6667, 0.179], ["N", 0.3333, 0.1667, 0.179], ["N", 0.5, 0.5, 0.179], ["N", 0.6667, 0.8333, 0.179], ["N", 0.5, 0.0, 0.179], ["N", 0.6667, 0.3333, 0.179], ["N", 0.8333, 0.6667, 0.179], ["N", 0.8333, 0.1667, 0.179], ["Ga", 0.0, 0.5, 0.2206], ["Ga", 0.1667, 0.8333, 0.2206], ["Ga", 0.0, 0.0, 0.2206], ["Ga", 0.1667, 0.3333, 0.2206], ["Ga", 0.3333, 0.6667, 0.2206], ["Ga", 0.3333, 0.1667, 0.2206], ["Ga", 0.5, 0.5, 0.2206], ["Ga", 0.6667, 0.8333, 0.2206], ["Ga", 0.5, 0.0, 0.2206], ["Ga", 0.6667, 0.3333, 0.2206], ["Ga", 0.8333, 0.6667, 0.2206], ["Ga", 0.8333, 0.1667, 0.2206], ["N", 0.1667, 0.6667, 0.2342], ["N", 0.3333, 1.0, 0.2342], ["N", 0.1667, 0.1667, 0.2342], ["N", 0.3333, 0.5, 0.2342], ["N", 0.5, 0.8333, 0.2342], ["N", 0.5, 0.3333, 0.2342], ["N", 0.6667, 0.6667, 0.2342], ["N", 0.8333, 1.0, 0.2342], ["N", 0.6667, 0.1667, 0.2342], ["N", 0.8333, 0.5, 0.2342], ["N", 0.0, 0.8333, 0.2342], ["N", 1.0, 0.3333, 0.2342], ["H", 0.3333, 1.0, 0.2558], ["H", 0.1667, 0.1667, 0.2558], ["H", 0.3333, 0.5, 0.2558], ["H", 0.5, 0.8333, 0.2558], ["H", 0.6667, 0.6667, 0.2558], ["H", 0.6667, 0.1667, 0.2558], ["H", 0.8333, 0.5, 0.2558], ["H", 0.0, 0.8333, 0.2558], ["H", 1.0, 0.3333, 0.2558], ["Nb", 0.1536, 0.6484, 0.94], ["Zr", 0.4695, 0.5035, 0.8268], ["O", 0.5096, 0.0829, 0.8636], ["O", 0.8634, 0.3403, 0.6812], ["Nb", 0.331, 0.9889, 0.9417], ["Zr", 0.5086, 0.8733, 0.7128], ["O", 0.6134, 0.9873, 0.7947], ["O", 0.4356, 0.5238, 0.6814], ["O", 0.7068, 0.7091, 0.9123], ["Zr", 0.3456, 0.3357, 0.6564], ["O", 0.2426, 0.894, 0.8534], ["Zr", 0.2591, 0.2662, 0.9303], ["O", 0.306, 0.4281, 0.7953], ["O", 0.2833, 0.8175, 0.9181], ["O", 0.3216, 0.7086, 0.6349], ["O", 0.2759, 0.4406, 0.9116], ["O", 0.9508, 0.7499, 0.8299], ["O", 0.2805, 0.6314, 0.9615], ["Zr", 0.5546, 0.2711, 0.8907], ["O", 0.251, 0.6511, 0.8722], ["Nb", 0.1558, 0.2529, 0.792], ["O", 0.5883, 0.8024, 0.7446], ["O", 0.9834, 0.9665, 0.9606], ["O", 0.1002, 0.1522, 0.7565], ["O", 0.9137, 0.1167, 0.6786], ["O", 0.9891, 0.479, 0.634], ["O", 0.0478, 0.5058, 0.9143], ["O", 0.0032, 0.6795, 0.6835], ["O", 0.4433, 0.2172, 0.7554], ["Zr", 0.385, 0.8571, 0.8761], ["O", 0.1786, 0.2951, 0.6848], ["O", 0.1451, 0.0519, 0.8541], ["O", 0.8217, 0.6529, 0.6358], ["O", 0.6034, 0.2479, 0.7083], ["Nb", 0.0062, 0.8649, 0.666], ["O", 0.3247, 0.6887, 0.7092], ["O", 0.5463, 0.8753, 0.9032], ["O", 0.6989, 0.5168, 0.6835], ["O", 0.307, 0.132, 0.9607], ["Zr", 0.0167, 0.312, 0.658], ["O", 0.8554, 0.1714, 0.6312], ["O", 0.688, 0.3742, 0.96], ["Zr", 0.8421, 0.6245, 0.7189], ["O", 0.2768, 0.1895, 0.8069], ["O", 0.0383, 0.8139, 0.9012], ["Zr", 0.723, 0.003, 0.6581], ["O", 0.4958, 0.6758, 0.8025], ["O", 0.8185, 0.2644, 0.8256], ["O", 0.6464, 0.5044, 0.7369], ["O", 0.5806, 0.6461, 0.856], ["O", 0.1591, 0.5108, 0.6754], ["Nb", 0.1959, 0.463, 0.8795], ["Nb", 0.4892, 0.0916, 0.7749], ["O", 0.8949, 0.8908, 0.8718], ["O", 0.6665, 0.89, 0.9626], ["Nb", 0.4898, 0.3439, 0.7255], ["O", 0.179, 0.3036, 0.9625], ["O", 0.0216, 0.3407, 0.7828], ["O", 0.4731, 0.3014, 0.8548], ["O", 0.1413, 0.8233, 0.6394], ["Zr", 0.6376, 0.6596, 0.6641], ["O", 0.877, 0.4653, 0.7287], ["O", 0.8223, 0.2033, 0.9586], ["Zr", 0.8312, 0.3691, 0.9338], ["O", 0.4086, 0.2502, 0.6879], ["O", 0.2928, 0.4267, 0.8527], ["Zr", 0.8262, 0.4846, 0.6562], ["O", 0.6872, 0.1982, 0.9115], ["O", 0.0204, 0.3005, 0.8771], ["O", 0.3606, 0.4043, 0.7298], ["O", 0.6663, 0.3251, 0.6369], ["O", 0.6831, 0.8251, 0.6338], ["O", 0.11, 0.3775, 0.7269], ["Zr", 0.0381, 0.1655, 0.7175], ["Nb", 0.8667, 0.3487, 0.7907], ["O", 0.82, 0.9981, 0.9101], ["Zr", 0.6704, 0.8298, 0.8755], ["Nb", 0.2689, 0.4922, 0.7069], ["Zr", 0.6815, 0.019, 0.9331], ["O", 0.9883, 0.533, 0.9638], ["O", 0.3304, 0.9829, 0.7948], ["Nb", 0.7824, 0.2736, 0.7192], ["O", 0.9009, 0.5321, 0.7949], ["O", 0.8554, 0.1576, 0.729], ["Nb", 0.6572, 0.5469, 0.9342], ["O", 0.7201, 0.2483, 0.7631], ["O", 0.5178, 0.5182, 0.9607], ["O", 0.6379, 0.0653, 0.6898], ["O", 0.6117, 0.818, 0.6837], ["O", 0.5245, 0.8607, 0.8489], ["O", 0.4907, 0.0108, 0.9597], ["O", 0.363, 0.1753, 0.6366], ["Zr", 0.9318, 0.9046, 0.9221], ["O", 0.1691, 0.8252, 0.9619], ["O", 0.5083, 0.4991, 0.6334], ["Zr", 0.3532, 0.1069, 0.8329], ["Zr", 0.9919, 0.1149, 0.8635], ["O", 0.3646, 0.9227, 0.6828], ["Nb", 0.8359, 0.6676, 0.7962], ["Zr", 0.646, 0.0742, 0.8349], ["O", 0.9914, 0.9658, 0.6356], ["Zr", 0.2176, 0.7204, 0.6666], ["O", 0.1001, 0.1091, 0.9085], ["O", 0.3776, 0.0876, 0.9085], ["O", 0.8912, 0.7131, 0.7573], ["O", 0.4761, 0.3591, 0.9172], ["O", 0.7852, 0.824, 0.7934], ["O", 0.1794, 0.3273, 0.632], ["Nb", 0.6237, 0.825, 0.7832], ["O", 0.8315, 0.7797, 0.6871], ["O", 0.7825, 0.027, 0.8545], ["O", 0.8103, 0.6587, 0.9586], ["O", 0.0351, 0.1742, 0.8234], ["Nb", 0.054, 0.8584, 0.8619], ["O", 0.6555, 0.5394, 0.8053], ["O", 0.0895, 0.9989, 0.6926], ["O", 0.7367, 0.4556, 0.9075], ["Zr", 0.4927, 0.1212, 0.6697], ["O", 0.4876, 0.9845, 0.744], ["O", 0.556, 0.0289, 0.637], ["O", 0.5548, 0.1811, 0.8122]]}, "definitions": "The barrier for holes is the channel's valence edge less the insulator's, and that for electrons is the insulator's conduction edge less the channel's. By our own rule, the glass's valence edge passes over one filled level for every 20 anions, which in oxides usually puts it 0.2 to 0.7 eV under the highest, and with nitrogen can put it further. Its conduction edge passes over up to as many empty levels that are spread over fewer than ten atoms.", "run_times": ["r²SCAN and HSE06 on the channel's crystal (4 atoms): 11 s on 16 vCPUs (Intel Xeon).", "melt, quench and vibrations of the glass with PET-MAD, 6 runs (96 atoms): 1,374 to 2,342 s each on 4 vCPUs (AMD EPYC).", "r²SCAN relaxation of the glass in the DFT code, 6 runs (96 atoms): 196 to 757 s each on 16 vCPUs (Intel Xeon).", "levels of the glass in the DFT code, once with HSE06 and twice with dielectric-dependent PBE0, 6 runs (96 atoms): 239 to 352 s each on 16 vCPUs (AMD EPYC, Intel Xeon).", "melt and quench of the insulator on the channel with PET-MAD, 10 runs (289 atoms): 1,185 to 1,449 s each on 16 vCPUs (AMD EPYC).", "r²SCAN relaxation of the stack in the DFT code, 10 runs (379 atoms): 401 to 1,022 s each on 16 vCPUs (Intel Xeon)."]}